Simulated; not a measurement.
{"formula": "ScSbSe3", "space_group": "P2_1/m", "property": "point defect", "of": {"defect": "interstitial Sb"}, "method": {"name": "HSE06 supercell at one k-point, with the atoms held where r²SCAN+rVV10 left them after a search in PBEsol, and corrected for its size", "program": "VASP 6.6.1, with our DFT code for the band gap and the permittivities, and pydefect 0.10.1 for the correction", "known_error": "This sort of defect wasn't checked systematically, but donors' levels deeper than 0.1 eV were 0.3 eV from measured ones on average, and anion vacancies' 0.5 eV."}, "notes": ["Charges from +3 to −1 were calculated, in a supercell of 50 atoms whose images lie 10.5 Å apart. There, at one mean-value k-point, away from Γ, VASP relaxed 21 defect structures with PBEsol, and then, with r²SCAN+rVV10, the best at each charge that the defect held. A relaxation stops, often at its first step in the second functional, once it is predicted to gain under 4 meV more in the first or 8 meV in the second, and that gain is counted. One that runs out of steps may have up to 50 meV left. The size correction (after Kumagai and Oba) uses a static permittivity of 8 to 26 by axis.", "Only its likeliest places were calculated, so a lower one may have been missed. Only the nearest neighbours are listed, so longer bonds may be left out.", "The remaining notes are on the crystal's structure and ground state.", "Without spin–orbit coupling, a narrow gap in r²SCAN+rVV10 of a compound of Sb, Te, Hg or Tl can be too wide as well as too narrow."], "caution": "Some of these results are doubtful; see the notes after them.", "values": {"host_band_gap_eV": 1.13, "stable_charges": [3, 1, -1], "further_charges_may_be_stable": true, "transition_levels": [{"charges": "+3/+1", "above_valence_band_eV": 0.21, "below_conduction_band_eV": 0.92}, {"charges": "+1/-1", "above_valence_band_eV": 0.71, "below_conduction_band_eV": 0.43}]}, "structure": {"cell": {"a": 7.007, "b": 3.888, "c": 9.657, "beta": 89.94}, "sites": [["Sc", "2e", 0.0688, 0.25, 0.326], ["Sb", "2e", 0.4195, 0.25, 0.7017], ["Se", "2e", 0.0876, 0.25, 0.8323], ["Se", "2e", 0.397, 0.25, 0.1587], ["Se", "2e", 0.7772, 0.25, 0.5095]], "relaxed_in": "r²SCAN+rVV10", "starting_structure": "a calculated one from the Alexandria database"}, "ground_state": {"method": "r²SCAN+rVV10", "program": "our DFT code", "energy_above_hull_meV_per_atom": 27, "magnetic_order": "none"}, "notes_on_the_results": {"notes": ["VASP then ran HSE06 on six of the defect's structures and on the perfect cell, with the atoms held. Those are the states that were stable in r²SCAN or might become so, and the hybrid hasn't tested any other charge. The valence-band top is the perfect cell's highest level, moved by r²SCAN's step from its k-point to the true top, and the gap of 1.1 eV is HSE06's by our DFT code. These values leave out spin–orbit coupling, which narrows the ground state's gap by 0.04 eV.", "As the Fermi level rises through the gap, the defect's charge goes from +3 to +1, then −1. (+3/+1) lies 0.21 eV above the valence-band top and 0.92 eV below the conduction-band bottom. It takes more than one electron at once (negative U), and there the charge +2 lies 0.43 eV higher. (+1/−1) lies 0.71 eV above the valence-band top and 0.43 eV below the conduction-band bottom. It takes more than one electron at once, but there the charge 0 lies 0.04 eV higher, so near that a negative U isn't shown.", "Counting from the valence-band top, the study from r²SCAN+rVV10's energies, in the same gap, has (+3/+1) at 0.18 eV; (+1/−1) at 0.63 eV.", "At a charge of +3, it has 6 Se at 2.69 to 3.11 Å. At a charge of +1, it has 3 Se at 2.57 to 3.01 Å and 1 Sb at 2.92 Å, and one Se atom has moved 1.0 Å off its site. At a charge of −1, it has 2 Se at 2.53 to 3.07 Å, 1 Sb at 2.79 Å and 1 Sc at 3.04 Å, and one Se atom has moved 1.2 Å away from it.", "That near the valence-band top, and at so high a charge, (+3/+1) may not lie in the gap at all, given the error of the correction for the cell's size. The search stops at a charge of +3, though the defect has more electrons to lose. So a level may be missing where the Fermi level is low."]}, "run_times": {"this_property": ["Our DFT code, r²SCAN single point, 2 runs (10 atoms): 7 s (36 k-points) and 13 s (144 k-points) on 4 vCPUs (AMD EPYC).", "Our DFT code, r²SCAN single point with band energies (10 atoms, 96 k-points, bands at 139 k-points): 12 s on 16 vCPUs (AMD EPYC).", "Our DFT code, r²SCAN single point with band energies, 2 runs (10 atoms): 13 s (72 k-points, bands at 4 k-points) and 18 s (96 k-points, bands at 40 k-points) on 4 vCPUs (AMD EPYC).", "Our DFT code, HSE06 single point with band energies (10 atoms, 72 k-points, bands at 2 k-points): 2.9 min on 16 vCPUs (AMD EPYC).", "Our DFT code, r²SCAN DFPT Γ-point phonons, permittivity and Born charges with their ground state (10 atoms, 96 k-points, further k-points of its own for the field's response): 82 s on 16 vCPUs (AMD EPYC).", "pydefect, finite-size charge corrections, 37 runs: 2 to 5 s each on 4 vCPUs, summing to 97 s.", "Its runs, timed or not, include those on the perfect crystal, and the semilocal search for the defect's structures."]}}